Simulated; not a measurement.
{"formula": "Ba2(PO4)Br", "space_group": "P2_1/c", "property": "relaxed structure and formation energy", "method": {"name": "r²SCAN", "program": "dft", "known_error": "On oxides and halides in our tests, it missed measured formation enthalpies by 0.07 eV per atom and volumes by 1% on average. Its competing phases and elements may have used any of our builds. Put on one zero, their energies agreed within 0.13 meV per atom in nine of ten, but about one magnetic run in fifty ended in another state."}, "notes": ["A learned potential took the relaxation's first steps, and DFT finished it. No distortion of lower symmetry was looked for, except any that an order of spins or orbitals brings, so the crystal may be unstable against one.", "The hull is built from a list of measured and predicted phases of these elements, in the same method. Most of those were relaxed by a learned potential and then loosely by DFT, which in a few left the potential's cell as it was.", "A label such as Ba1 counts that element's sites, in the structure's order.", "Our list of phases has no other structure of this formula, so none was compared.", "The gap in r²SCAN is typically 20 to 30% too narrow, by our tests."], "values": {"formation_energy_eV_per_atom": -3.049, "energy_above_hull_meV_per_atom": 0, "cohesive_energy_eV_per_atom": 5.57, "band_gap_eV": 5.04, "gap_is_direct": true, "least_direct_gap_eV": 5.04, "density_g_per_cm3": 4.32, "volume_Å3_per_atom": 21.6, "magnetic_order": "none", "dimensions_of_bonding": 3, "is_polar": false, "nearest_neighbours_Å": {"P–O": 1.53, "Ba–O": 2.64, "Ba–Br": 3.42}, "neighbours": {"Ba1": "7 O at 2.72 to 2.89 Å and 2 Br at 3.50 and 3.88 Å", "Ba2": "5 O at 2.64 to 2.89 Å and 3 Br (1 at 3.42, 1 at 3.44 and 1 at 3.47 Å)", "P": "4 O at 1.53 to 1.56 Å", "O1, O2, O3 and O4": "1 P at 1.53 to 1.56 Å and 3 Ba at 2.64 to 2.89 Å", "Br": "5 Ba at 3.42 to 3.88 Å"}, "shortest_distances_of_other_pairs_Å": {"Ba–P": 3.34}, "lowest_mixture_of_other_formulas": [{"formula": "Ba5(PO4)3Br", "space_group": "P6_3/m", "share_of_atoms": 0.875, "formation_energy_eV_per_atom": -3.115, "structure_is_from": "the Materials Project"}, {"formula": "BaBr2", "space_group": "Pnma", "share_of_atoms": 0.125, "formation_energy_eV_per_atom": -2.547, "structure_is_from": "the Materials Project"}], "energy_above_that_mixture_meV_per_atom": -5}, "structure": {"cell": {"a": 9.264, "b": 9.202, "c": 8.898, "beta": 114.35}, "sites": [["Ba", "4e", 0.1647, 0.1928, 0.0499], ["Ba", "4e", 0.2626, 0.6713, 0.9668], ["P", "4e", 0.0405, 0.5559, 0.2405], ["O", "4e", 0.0703, 0.1034, 0.7114], ["O", "4e", 0.1005, 0.583, 0.4285], ["O", "4e", 0.1236, 0.6662, 0.1723], ["O", "4e", 0.1411, 0.0843, 0.3403], ["Br", "4e", 0.497, 0.5904, 0.7655]], "relaxed_in": "r²SCAN", "before_relaxation": {"source": "a guess, made by putting other elements into another crystal's structure, and relaxing or resizing it with learned potentials", "space_group": "P2_1/c", "cell": {"a": 9.289, "b": 9.217, "c": 8.911, "beta": 114.88}, "sites": [["Ba", "4e", 0.1622, 0.1952, 0.0507], ["Ba", "4e", 0.2634, 0.6687, 0.971], ["P", "4e", 0.0426, 0.5556, 0.2436], ["O", "4e", 0.0716, 0.1035, 0.7131], ["O", "4e", 0.1049, 0.5826, 0.4321], ["O", "4e", 0.124, 0.6658, 0.1743], ["O", "4e", 0.1396, 0.0837, 0.3369], ["Br", "4e", 0.4972, 0.6012, 0.7766]]}}, "notes_on_the_results": {"notes": ["Through its 7 O and 2 Br, Ba1 shares a face with 1 Ba, edges with 8 Ba and 3 P, and corners with 3 Ba and 1 P. Through its 5 O and 3 Br, Ba2 shares a face with 1 Ba, edges with 8 Ba and 2 P, and corners with 3 Ba and 1 P. Through its 4 O, P shares edges with 5 Ba, and corners with 2 Ba.", "The formation energy is relative to bcc Ba, black P (measured enthalpies usually start from red P or else from white P, which lies higher), O₂ molecules and solid Br₂.", "The relaxed crystal is itself among the listed phases, one built by analogy with a form of Ba₂PO₄I.", "No moments survive from a start with parallel spins.", "The band gap is direct, at Γ."]}, "run_times": {"relaxation_and_ground_state": ["The learned potential PET-MAD, first guess at the structure, which DFT may not use (32 atoms): 14 s on 4 vCPUs (AMD EPYC).", "r²SCAN single point, 2 runs (32 atoms): 23 s (60 k-points) and 27 s (16 k-points, spin-polarised) on 16 vCPUs (Intel Xeon).", "r²SCAN relaxation (32 atoms, 16 k-points, 5 steps): 14 s on 16 vCPUs (Intel Xeon).", "r²SCAN single point with band energies, 2 runs (32 atoms, 16 k-points): 17 s (bands at 11 k-points) and 46 s (bands at 59 k-points) on 16 vCPUs (Intel Xeon).", "Together these used 35 vCPU-minutes."]}}